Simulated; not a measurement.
{"formula": "KNa2NpF6", "space_group": "R3", "property": "band gap", "method": {"name": "HSE06, without phonons or spin–orbit coupling", "program": "dft", "known_error": "We have no test on such magnets, and in our tests on four magnetic dioxides of actinides HSE06 missed the measured gap by 0.3 eV on average."}, "notes": ["The least direct gap is taken within one spin.", "Spin–orbit coupling, which is left out, splits a partly filled f shell, and may change this gap markedly.", "Coordinates of k are in the reciprocal axes of the conventional cell.", "The remaining notes are on the crystal's structure and ground state.", "A partly filled 5f shell has several states in r²SCAN, and a calculation can end in one that is up to 0.1 eV per atom above the lowest, with another gap and another ranking of the magnetic orders.", "The ground state's moments on neptunium are the spins alone, without the orbital moments that spin–orbit coupling brings. The real moments on neptunium, and their order, may be quite different, or they may vanish.", "r²SCAN puts the filled 5f levels of neptunium too high and the empty ones too low, so the real gap may be much wider than r²SCAN's, as it was by 1.5 to 2 eV in our tests of three dioxides.", "r²SCAN can choose the wrong magnetic order, or give one to a crystal that really has none."], "caution": "The crystal's structure or ground state is in some doubt; see the notes after the results.", "structure": {"cell": {"a": 6.018, "c": 15.359}, "sites": [["K", "3a", 0, 0, 0], ["Na", "3a", 0, 0, 0.2242], ["Na", "3a", 0, 0, 0.7289], ["Np", "3a", 0, 0, 0.5127], ["F", "9b", 0.0379, 0.6897, 0.7984], ["F", "9b", 0.1023, 0.3708, 0.2889]], "relaxed_in": "r²SCAN", "starting_structure": "a calculated one from the Alexandria database"}, "values": {"band_gap_eV": 3.11, "gap_type": "indirect", "valence_top_at": "zone-boundary point k = (0, 0, 1.5)", "conduction_bottom_at": "Γ", "least_direct_gap_eV": 3.16, "least_direct_gap_at": "Γ", "band_gap_with_spin_orbit_eV": null}, "ground_state": {"method": "r²SCAN", "program": "dft", "energy_above_hull_meV_per_atom": 69, "band_gap_eV": 1.71, "band_gap_with_spin_orbit_eV": 1.5, "magnetic_order": "ferromagnetic", "kind_of_order_is_decided_in_this_method": false}, "notes_on_the_results": {"notes": ["Both edges belong to the majority spin.", "HSE06 with spin–orbit coupling isn't set up here for magnets. The change that the coupling makes in r²SCAN would leave a gap of 2.90 eV, but what it does to this partly filled shell there needn't hold in HSE06.", "The remaining notes are on the crystal's structure and ground state.", "The magnetic order is undecided, since the lowest states are too close to rank with confidence.", "The gap depends on the order: in r²SCAN and on the same k-points, another state, with opposed spins and no net moment, has a gap that is 0.09 eV wider.", "The magnetic order is in doubt, since the runs that ranked the orders may have filled the orbitals differently."]}, "run_times": {"this_property": ["HSE06 single point with band energies, 2 runs (10 atoms, 50 k-points, bands at 2 k-points, spin-polarised): 3.3 to 3.4 min each on 16 vCPUs (Intel Xeon).", "PBEsol+U single point, 3 runs (10 atoms, 16 k-points, spin-polarised): 8 to 29 s each on 4 vCPUs (Intel Xeon), summing to 62 s.", "PBEsol+U search for the lowest filling of the orbitals (10 atoms, 16 k-points, spin-polarised, light settings): 81 s on 4 vCPUs (Intel Xeon).", "Together these used 2.0 vCPU-hours."]}}